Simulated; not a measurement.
{"material": "amorphous Si₅₄B₂₃Ca₁₈Al₅ oxide", "nominal_atomic_percent": {"Al": 1.87, "B": 8.58, "Ca": 6.72, "O": 62.69, "Si": 20.15}, "how_its_cells_were_made": "The learned potential PET-MAD-S 1.6 cooled 6 melts of about 99 atoms (starting temperature 3900 to 4400 K) at 110 to 120 K/ps, with its pressure corrected to DFT's, to 45% of their starting temperature, and then to 300 K in a few ps. VASP, in r²SCAN+rVV10 without spin, then relaxed each glass's atoms and volume at 0 K. Springs kept the hot anions from pairing. So fast a quench leaves more disorder than a real glass has, and the composition may really crystallise or unmix.", "cell": "Number 4 of 6. One cell's values scatter about the glass's.", "atoms_in_the_cell": {"Al": 2, "B": 8, "Ca": 7, "O": 62, "Si": 20}, "structure": {"method": "A learned potential's quench, last relaxed in r²SCAN+rVV10 by our DFT code.", "cubic_cell_side_angstrom": 10.78, "positions_angstrom": {"Al": [[2.24, 4.9, 8.64], [6.81, 4.48, 10.08]], "B": [[0.45, 0.96, 8.53], [3.27, 8.37, 2.72], [0.7, 2.68, 10.21], [5.19, 3.68, 1.41], [5.67, 1.21, 1.06], [9.33, 9.42, 10.74], [10.15, 4.03, 8.96], [6.01, 9.97, 2.35]], "Ca": [[9.67, 1.48, 4.28], [8.96, 3.41, 1.33], [5.71, 5.34, 6.3], [6.88, 8.51, 7.84], [1.78, 5.63, 1.47], [5.54, 6.17, 2.46], [3.12, 10.63, 9.21]], "O": [[3.05, 9.17, 1.62], [2.74, 5.96, 9.96], [9.11, 10.34, 9.8], [7.92, 8.57, 5.51], [10.11, 3.85, 4.58], [7.86, 4.35, 5.82], [5.82, 9.06, 1.36], [3.03, 1.7, 7.15], [4.86, 9.18, 9.44], [7.55, 6.31, 7.42], [4.14, 4.66, 0.91], [4.81, 7.04, 0.36], [8.22, 5.55, 10.2], [10.22, 5.38, 1.71], [5.42, 5.28, 9.35], [0.54, 4.64, 8.74], [0.09, 9.24, 5.83], [6.99, 7.94, 10.08], [6.53, 9.52, 3.53], [4.99, 2.37, 0.9], [2.34, 1.04, 1.97], [1.1, 10.66, 7.93], [5.37, 9.04, 5.86], [1.26, 3.42, 6.09], [9.27, 9.75, 1.32], [9.97, 1.24, 8.26], [8.07, 2.97, 3.42], [3.75, 4.89, 4.72], [5.12, 3.4, 6.92], [6.48, 4.28, 1.06], [10.72, 2.18, 2.36], [10.06, 7.72, 2.96], [3.27, 3.54, 8.93], [1.52, 10.32, 10.71], [1.45, 3.13, 0.47], [7.28, 0.45, 8.31], [10.16, 3.15, 10.07], [3.23, 7.03, 2.68], [9.35, 10.01, 4.01], [7.97, 6.96, 1.56], [1.19, 0.87, 5.48], [2.76, 9.66, 6.32], [3.3, 2.3, 4.65], [8.91, 0.39, 6.21], [6.08, 6.97, 4.46], [4.91, 1.47, 8.8], [3.5, 7.27, 5.64], [2.27, 3.63, 2.78], [5.68, 0.51, 2.24], [9.04, 4.13, 8.19], [1.31, 5.73, 4.82], [8.44, 5.66, 3.65], [3.62, 9.14, 3.85], [0.76, 9.85, 2.57], [1.21, 1.76, 9.34], [2.67, 5.5, 7.09], [7.1, 2.86, 9.54], [9.5, 8.03, 10.45], [9.01, 9.27, 7.53], [10.12, 5.6, 6.44], [4.99, 3.73, 2.9], [6.37, 0.67, 0.01]], "Si": [[4.27, 5.67, 10.41], [9.25, 6.41, 2.46], [9.21, 9.62, 5.78], [1.47, 2.4, 1.96], [6.51, 8.47, 4.73], [8.23, 7.07, 10.72], [3.62, 3.58, 3.73], [8.64, 5.21, 7.04], [8.86, 0.02, 8.13], [2.21, 2.11, 5.83], [5.52, 8.44, 10.67], [2.75, 5.88, 5.56], [1.88, 10.3, 1.46], [4.17, 2.67, 7.92], [1.23, 10.23, 6.34], [10.03, 9.32, 2.7], [0.32, 4.66, 5.56], [6.46, 1.42, 9.34], [8.51, 4.19, 4.32], [3.8, 8.82, 5.4]]}}, "density": {"method": "The volume that VASP's r²SCAN+rVV10 gave after the learned potential's quench.", "known_error": "It was 4% from the measured density (root mean square) in 45 oxide glasses and dense films.", "g_per_cm3": 2.62}, "thermal_conductivity": {"method": "Calculated by the harmonic theory of Allen and Feldman, in r²SCAN+rVV10 without spin, by our plane-wave PAW DFT code. That relaxed the cell's atoms again at its volume, to 0.003 eV/Å, and found its force constants by perturbation theory, at 500 eV and Γ. They were interpolated to 4×4×4 wavevectors, with the long-ranged forces of the Born charges. A mode's diffusivity sums its couplings to the others by the heat flux, and we gave that sum's delta function a Gaussian's standard deviation of 1.5 meV, which is four spacings of the lower half of the modes. The modes have Bose–Einstein statistics, and the structure is frozen at every temperature. Anharmonicity, the long free paths of sound waves, any electrons' heat and a film's interfaces are left out.", "known_error": "It usually reads low, and it failed its check on films. For about 55 bulk oxide glasses at room temperature, it gave a median 0.8 of the measured value, and 0.65 to 1.1 for eight in ten. About a quarter of those were measured as diffusivities, which we multiplied by our own heat capacities. For 19 oxide and nitride films the median was 0.8 too, but that range was 0.5 to 1.6, and it predicted the changes between one laboratory's films no better than assuming none. In–Zn and In–Ga–Zn oxides read 0.45 to 0.75, and no oxide of Hf or Zr could be checked. Other temperatures are nearly unchecked, and the cold values can be much lower still, as Si₃N₄'s was at 100 K.", "at_300_k_w_per_m_k": 0.843, "along_x_y_and_z_at_300_k_w_per_m_k": [0.752, 0.873, 0.902], "by_temperature_w_per_m_k": {"100 K": 0.418, "150 K": 0.58, "200 K": 0.695, "250 K": 0.779, "300 K": 0.843, "400 K": 0.93, "500 K": 0.986, "600 K": 1.02}}, "dielectric_response": {"method": "Perturbation theory in r²SCAN+rVV10 by our DFT code, on a shifted 2×2×2 mesh, with the ions' part from the harmonic modes at Γ. One soft mode can dominate that part in a cell.", "known_error": "These weren't themselves checked against measurements. In 356 oxide cells both constants were a median 2% above those of a method in VASP, whose static constant erred by about 25% against measured oxides. That one was 1.6 to 1.8 times too high for five of nine films with much La or Zr, and only 0.4 to 0.6 of the four highest measured constants, those of Nb₂O₅, SrTa₂O₆, LaLuO₃ and a bismuth borate.", "electronic_dielectric_constant": 2.5, "static_dielectric_constant": 6.86, "mean_born_charges_e": {"Al": 2.66, "B": 2.27, "Ca": 2.4, "O": -1.68, "Si": 3.19}}, "run_times": ["r²SCAN+rVV10 relaxation, perturbation theory with a field and Allen–Feldman sums in our DFT code (99 atoms): 398 s on 16 vCPUs (AMD EPYC)."]}